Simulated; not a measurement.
{"formula": "BaCaMgSbP", "space_group": "Cmc2_1", "property": "lattice thermal conductivity", "of": {"temperature_K": 600}, "method": {"name": "the phonons' Boltzmann equation with three-phonon, four-phonon and isotope scattering, and wave-like tunnelling between branches, on forces from r²SCAN+rVV10", "program": "The DFT code, phono3py 4.13 and FourPhonon 1.3, with our own scripts for the force constants", "known_error": "In our test of r²SCAN near 300 K on 44 crystals that are bonded in three dimensions, it lay typically 13% above single crystals' measured values and 50% above polycrystals', and one in ten was off by a factor of 2."}, "notes": ["The crystal is taken as perfectly ordered, and any mixing of its elements on one kind of site, as in a solid solution, would usually lower the conductivity, and greatly if their masses differ widely.", "The conductivity is a mean over directions, for the perfect lattice as it is at 0 K, whether or not that survives to this temperature.", "The force constants were fitted to the forces in 142 randomly displaced supercells, with Born charges found by perturbation theory with r²SCAN.", "The strongest bonds set the cubic forces' share, which says little of a loosely held atom.", "The carriers' medians are weighted by the heat that each mode carries, and that of the free path needn't be the product of the other two. These medians follow whichever modes still carry the heat, so more scattering can raise them.", "Branches are counted from the lowest at each wavevector.", "The phonons' mesh has 810 wavevectors, and a listed mode's share of the heat is that of all its equivalent wavevectors together. The modes nearest Γ also stand for the longer waves that the mesh misses, so their shares, and those of the lowest frequencies, depend on the mesh.", "Tunnelling between branches is in the conductivity, and is left out of the shares of the heat and of the medians.", "Wavevectors q are in the reciprocal axes of the conventional cell.", "The values leave out spin–orbit coupling.", "The remaining notes are on the crystal's structure and ground state.", "Without spin–orbit coupling, a narrow gap in r²SCAN+rVV10 of a compound of Sb, Te, Hg or Tl can be too wide as well as too narrow."], "caution": "Some of these results are doubtful; see the notes after them.", "values": {"conductivity_W_per_m_K": 1.4, "conductivity_by_axis_W_per_m_K": {"a": 1.9, "b": 1.1, "c": 1.1}, "isotopically_pure_conductivity_W_per_m_K": 1.4, "conductivity_in_100_nm_grains_W_per_m_K": 1.1, "conductivity_by_axis_within_one_100_nm_grain_W_per_m_K": {"a": 1.6, "b": 0.8, "c": 0.85}, "frequency_below_which_heat_is_carried_in_100_nm_grains_cm-1": {"50%": 48, "90%": 171}, "percent_of_heat_by_the_lowest_three_branches_in_100_nm_grains": 62, "lattice_thermal_diffusivity_mm2_per_s": 1.0, "isochoric_heat_capacity_MJ_per_m3_K": 1.36, "heat_carriers": {"median_free_path_nm": 16, "median_speed_km_per_s": 2.1, "median_lifetime_ps": 7.0, "percent_of_heat_capacity_that_carries_half_the_heat": 1.1}, "frequency_below_which_heat_is_carried_cm-1": {"50%": 41, "90%": 144}, "percent_of_heat_by_frequency_cm-1": {"0 to 25": 28, "25 to 50": 34, "50 to 75": 18, "75 to 100": 8, "100 to 125": 2, "125 to 150": 1, "150 to 175": 2, "175 to 200": 2, "200 to 225": 2, "over 225": 4}, "percent_of_heat_by_branch": {"1": 24, "2": 24, "3": 23, "4": 6, "5": 4, "6": 3, "7 to 30": 17}, "modes_that_carry_the_most_heat": [{"branch": 1, "at": "q = (1/15, 0, 1/9)", "equivalent_wavevectors": 4, "frequency_cm-1": 15, "speed_km_per_s": 2.1, "lifetime_ps": 88, "percent_of_heat": 3.1}, {"branch": 3, "at": "q = (1/15, 0, 0)", "equivalent_wavevectors": 2, "frequency_cm-1": 23, "speed_km_per_s": 4.6, "lifetime_ps": 32, "percent_of_heat": 3.0}, {"branch": 3, "at": "q = (0, 0, 1/9)", "equivalent_wavevectors": 2, "frequency_cm-1": 18, "speed_km_per_s": 3.5, "lifetime_ps": 56, "percent_of_heat": 3.0}, {"branch": 3, "at": "q = (0, 1/3, 1/9)", "equivalent_wavevectors": 4, "frequency_cm-1": 31, "speed_km_per_s": 3.5, "lifetime_ps": 20, "percent_of_heat": 2.4}, {"branch": 2, "at": "q = (1/15, 1/3, 1/9)", "equivalent_wavevectors": 8, "frequency_cm-1": 22, "speed_km_per_s": 2.5, "lifetime_ps": 22, "percent_of_heat": 2.3}, {"branch": 3, "at": "q = (1/15, 0, 1/9)", "equivalent_wavevectors": 4, "frequency_cm-1": 31, "speed_km_per_s": 4.3, "lifetime_ps": 14, "percent_of_heat": 2.0}, {"branch": 3, "at": "q = (1/15, 1/3, 1/9)", "equivalent_wavevectors": 8, "frequency_cm-1": 41, "speed_km_per_s": 3.9, "lifetime_ps": 7.6, "percent_of_heat": 1.9}, {"branch": 1, "at": "q = (0, 1/3, 0)", "equivalent_wavevectors": 2, "frequency_cm-1": 14, "speed_km_per_s": 2.1, "lifetime_ps": 62, "percent_of_heat": 1.8}], "heat_capacity_weighted_anharmonic_linewidth_percent_of_frequency": 3.1, "cubic_forces_at_classical_thermal_displacements_percent_of_harmonic": 26, "four_phonon_percent_of_heat_carrying_phonons_scattering": 8, "tunnelling_percent_of_conductivity": 9}, "structure": {"cell": {"a": 4.514, "b": 17.364, "c": 7.668}, "sites": [["Ba", "4a", 0, 0.2166, 0], ["Ca", "4a", 0, 0.0333, 0.3654], ["Mg", "4a", 0, 0.4073, 0.1951], ["Sb", "4a", 0, 0.4344, 0.5741], ["P", "4a", 0, 0.1574, 0.6087]], "relaxed_in": "r²SCAN+rVV10", "starting_structure": "a calculated one from the Open Quantum Materials Database"}, "ground_state": {"method": "r²SCAN+rVV10", "program": "dft", "energy_above_hull_meV_per_atom": 21, "magnetic_order": "none"}, "notes_on_the_results": {"notes": ["The conductivity would be 8% higher without four-phonon scattering, and 1% lower in the relaxation-time approximation.", "Our own correction for the longest sound waves, which phono3py's mesh samples poorly, gives 11% of the conductivity.", "The grains' walls are taken to scatter every phonon. The conductivity in grains includes 0.13 W/(m K) of tunnelling, which was calculated again with the walls' scattering added to the modes' widths. The values by axis within one grain include tunnelling.", "Tunnelling isn't calculated again for the mean values without four-phonon scattering and with one isotope of each element, but is held at 0.13 W/(m K).", "By the fitted force constants, the lowest optical mode at Γ is 46 cm⁻¹, with 55% of its kinetic energy on Ba and 36% on Sb; and the lowest mode of the waves that double the cell, at q = (0, 0, 1/2), is 34 cm⁻¹, with 56% of its kinetic energy on Ba and 28% on Sb. Under 40 cm⁻¹ the fit can be off by tens of cm⁻¹, and can hide a weak instability. A mode can be low because its atoms are heavy, so these shares needn't show which atom is held most loosely.", "A separate calculation of its harmonic spectrum, by frozen waves, found no imaginary mode at its own wavevectors."]}, "run_times": {"this_property": ["Drawing of randomly displaced supercells: 2 s on 4 vCPUs (AMD EPYC).", "r²SCAN+rVV10 single point, 146 runs: from 6 s (30 atoms, 2×2×2 k-mesh) to 21 s (50 atoms, 2×2×2 k-mesh) on 16 vCPUs (AMD EPYC), summing to 28 min.", "r²SCAN DFPT permittivity and Born charges with their ground state (10 atoms, 80 k-points, 270-point k-mesh for the density and further k-points of its own for the field's response): 75 s on 16 vCPUs (AMD EPYC).", "phono3py and FourPhonon, phonon Boltzmann transport with three-phonon scattering and randomly sampled four-phonon processes, after a fit of force constants to given forces (10 atoms, 810 three-phonon q-points): 3.2 min on 16 vCPUs (AMD EPYC).", "Together these used 8.8 vCPU-hours."]}}